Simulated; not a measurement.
{"formula": "Mg6In12Ga", "space_group": "R-3", "property": "Bader charges", "method": {"name": "r²SCAN, with Bader's analysis of the density", "program": "our DFT code", "known_error": "In our tests on over 100 crystals, our DFT code's and VASP's mean charges of an element differed by 0.01 e in the median, and by about 0.3 e at most, in perchlorates, where our DFT code's match a calculation with all the electrons."}, "notes": ["Sites are numbered by element in the order of the structure's list, and are given only where an element's atoms differ by 0.05 e or more.", "A Bader charge is not an oxidation state: in a salt it's usually smaller, and in an alloy it also counts how the atoms share the space.", "Our own script averages the atoms' charges, and gives any maximum of the density on a bond between two like atoms of a non-metal or metalloid to those atoms.", "Electrons between the atoms, as in an electride, count as an atom's unless the density has a maximum there."], "structure": {"cell": {"a": 10.652, "c": 14.03}, "sites": [["Mg", "18f", 0.0307, 0.4344, 0.7061], ["In", "18f", 0.0307, 0.1857, 0.8202], ["In", "18f", 0.0539, 0.8528, 0.4057], ["Ga", "3a", 0, 0, 0]], "relaxed_in": "r²SCAN", "starting_structure": "a calculated one from the Alexandria database"}, "values": {"mean_charges_e": {"Mg": 1.43, "In": -0.59, "Ga": -1.47}, "charges_of_unlike_sites_e": {"In1": -0.55, "In2": -0.64}, "mean_basin_volumes_Å3": {"Mg": 8.2, "In": 31.7, "Ga": 30.5}}, "ground_state": {"method": "r²SCAN", "program": "our DFT code", "energy_above_hull_meV_per_atom": 70, "magnetic_order": "none"}, "run_times": {"this_property": ["Our DFT code, r²SCAN single point with Bader charges (19 atoms, 200 k-points): 21 s on 16 vCPUs (Intel Xeon)."]}}